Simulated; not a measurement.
{"material": "amorphous La₂O₃", "defect": "Nb in place of La", "method": "These results are calculated by density functional theory, in the hybrid HSE06 unless a key names another functional. The film is modelled by 6 periodic cells, with no surface, which were chosen from 9 for a low energy and a wide gap. First the learned potential PET-MAD-S 1.6 quenched them from the melt at about 400 K/ps, with springs to keep hot anions from pairing. r²SCAN then aged each by keeping whichever of over 100 local disturbances lowered it, and r²SCAN+rVV10 relaxed it to zero stress. Plain r²SCAN then relaxed its atoms once more. Each site is a random La atom of a cell. The film only relaxes about the defect, and isn't melted or annealed with it, so an impurity that was there during growth may be bonded otherwise. Our plane-wave PAW DFT code relaxed each charge at fixed volume and spin, first in r²SCAN (500 eV) from distorted starts and from the neighbouring charges' structures, and then in HSE06 (450 eV) from the best of those, at Γ. Spin–orbit coupling and zero-point motion are left out. Charged cells have Kumagai and Oba's correction, and vertical levels that of Gake et al., both in our own code, with the film's dielectric constants from perturbation theory in r²SCAN, at Γ in one to three of its cells.", "known_error": "In our tests, mostly on vacancies, H and main-group guests in oxides and nitrides, a site's thermodynamic level in HSE06 moved by 0.05 eV in VASP at the same structures (root mean square), by 0.2 in a cell four times as large, and by 0.2 with 60% more starts, which moved a mean of six sites by 0.1. Most hardly moved, and a few by 1 eV or more. Those starts moved HSE06's vertical levels by 0.4 eV, and formation energies in both HSE06 and r²SCAN by 0.2, apart from two sites in Si₃N₄. Where we compared them, HSE06's gaps of such cells lay from about 1.5 eV under measured ones (SiO₂ and AlN) to about 1 over (Nb₂O₅), so whether a level near an edge is in a real film's gap isn't settled.", "check_against_measurements": "In HSE06, eleven vertical levels in amorphous oxides were 0.9 eV from measured absorption, photoemission and detrapping energies (root mean square), which misses our bar of 0.6, though an absorption also has the attraction that these leave out. The error in a change was 1.2 eV, against 2.1 for predicting none. HSE06's thermodynamic levels in two silicate glasses failed against redox potentials in melts: under 80% of pairs were in order, and changes were worse than predicting none. A melt compensates each charge and these cells don't, and the errors follow the defect's charge, by about 1 eV for each unit.", "definitions": "A level is the Fermi level at which two relaxed charges are equal in energy, whatever barrier lies between them. A vertical level keeps the atoms of its first charge, and has no attraction between electron and hole. Each method's edges are its own highest filled and lowest empty levels of the same cell with nothing added. They can be tail states, and they and the film's own traps can lie on the miscoordinated atoms that a fast quench leaves. U is the level at which a charge gains an electron less that at which it loses one. It is given only at sites where every carrier is on or beside the defect, and the spin on the Nb changes in both steps with no bond between anions made or broken, so its mean needn't be the difference of the mean levels. A carrier counts as spread if under about half of it lies in a sphere of 15 atoms' volume. So small a cell can't hold a shallow, hydrogen-like state. A state with no unpaired electron is spin-restricted. Each method has its own state of each charge, which is the lowest that it found, except that one with a spread carrier has to be 0.7 eV lower to count, and one with a carrier trapped elsewhere 0.5 eV. Charges that weren't tried can be lower, as the film itself can trap further carriers. A bond is any contact within 0.45 Å of the covalent radii's sum that no third atom bridges at over 80°. Formation energies have the Fermi level at the method's own valence edge, and exchange atoms with bcc Nb and double hcp La. They leave out what the glass itself gained, where undoing the defect shows a gain. If the Nb held all the change, its formal valence would be the charge plus 3. An atom's spin or share is that in its Voronoi cell.", "charges_tried": ["+2", "+1", "0", "−1"], "site": "2 of 6", "place_angstrom": [4.99, 11.0, 5.89], "bonds_of_the_La_that_was_there_in_r2scan": "O at 2.35, O at 2.37, O at 2.40, O at 2.42, O at 2.44, O at 2.48 Å", "the_host_cells_atoms_by_number_of_bonds_in_r2scan": {"La": {"5": 3, "6": 22, "7": 17}, "O": {"3": 2, "4": 45, "5": 16}}, "structure_before_relaxing_made_from_the_r2scan_host": {"lattice_angstrom": [[12.335, 0.01, 0.877], [-0.002, 11.913, -0.196], [0.878, -0.191, 12.396]], "positions_angstrom": {"La1": [11.72, 5.11, 2.46], "La2": [-0.55, 11.29, 6.89], "La3": [0.9, 1.71, 1.1], "La4": [11.91, 8.24, 10.0], "La5": [2.47, 1.95, 6.88], "La6": [9.35, 4.81, 5.57], "La7": [5.28, 7.83, 4.28], "La8": [2.35, 6.82, 10.93], "La9": [1.89, 8.21, 2.51], "La10": [5.73, 7.85, 12.79], "La11": [8.53, 6.84, 8.87], "La12": [2.26, 8.27, 6.53], "La13": [7.99, 1.18, 5.45], "La14": [11.58, 1.24, 11.37], "La15": [8.39, 9.95, 6.96], "La16": [6.01, 4.24, 5.28], "La17": [12.45, 4.73, 8.74], "La18": [10.78, 10.87, 4.15], "La19": [6.68, 4.96, 1.93], "La20": [8.9, 7.6, 3.57], "La21": [12.09, 2.6, 5.4], "La22": [7.6, 1.67, 12.26], "La23": [9.28, 2.29, 2.24], "La24": [8.81, 10.61, 10.52], "La25": [4.78, 1.64, 3.23], "La26": [5.71, 0.94, 9.25], "La27": [4.18, 5.23, 8.03], "La28": [11.47, 10.15, 0.89], "La29": [1.86, 11.37, 3.78], "La30": [7.36, 10.86, 2.18], "La31": [6.46, 4.61, 10.71], "La32": [4.02, 11.33, 0.02], "La33": [5.31, 8.68, 8.92], "La34": [8.42, 8.11, 0.33], "La35": [2.36, 10.85, 9.66], "La36": [3.16, 4.82, 1.18], "La37": [2.68, 2.66, 10.33], "La38": [10.42, 4.86, 11.69], "La39": [9.26, 2.66, 8.71], "La40": [11.43, 7.8, 6.16], "La41": [2.6, 4.99, 4.57], "O42": [13.7, 0.99, 9.83], "O43": [10.68, 9.62, 11.58], "O44": [9.04, 0.3, 3.48], "O45": [5.75, 0.48, 1.49], "O46": [4.12, 3.51, 6.28], "O47": [9.9, 0.02, 6.37], "O48": [3.83, 12.54, 10.68], "O49": [4.22, 10.81, 8.15], "O50": [10.41, 9.34, 8.23], "O51": [6.82, 8.51, 2.63], "O52": [7.16, 2.91, 3.63], "O53": [9.44, 6.22, 1.58], "O54": [1.07, 9.84, 7.94], "O55": [4.53, 5.93, 11.65], "O56": [6.68, -0.18, 10.95], "O57": [13.6, 3.72, 6.82], "O58": [6.92, 11.98, 7.09], "O59": [12.28, 0.83, 3.84], "O60": [8.77, 4.7, 9.81], "O61": [4.46, 9.42, 14.0], "O62": [2.85, 0.79, 2.04], "O63": [1.49, 7.08, 4.57], "O64": [8.97, 3.46, 13.06], "O65": [13.6, 8.9, 11.7], "O66": [9.36, 6.72, 6.78], "O67": [0.82, 0.82, 5.74], "O68": [2.44, 3.52, 12.39], "O69": [7.61, 9.08, 9.07], "O70": [3.99, 6.8, 2.36], "O71": [4.2, 6.32, 5.82], "O72": [7.81, 3.28, 6.62], "O73": [9.55, 9.46, 2.18], "O74": [2.21, 4.11, 8.59], "O75": [9.97, 7.04, 10.69], "O76": [10.15, 0.45, 9.63], "O77": [0.04, 12.14, -0.8], "O78": [4.74, 3.26, 9.47], "O79": [6.17, 6.3, 8.95], "O80": [8.75, 0.69, 0.34], "O81": [6.63, 6.41, 0.06], "O82": [4.5, 4.07, 3.35], "O83": [7.11, 6.02, 4.21], "O84": [11.06, 3.02, 0.91], "O85": [7.36, 2.37, 10.06], "O86": [0.24, 6.95, 7.19], "O87": [5.2, 3.7, 0.49], "O88": [6.73, 9.67, 0.01], "O89": [1.15, 6.62, 0.94], "O90": [3.41, 9.48, 4.81], "O91": [10.41, 3.51, 3.92], "O92": [3.61, 9.33, -1.38], "O93": [6.29, -0.03, 4.3], "O94": [11.18, 3.22, 10.17], "O95": [3.25, 7.37, 8.6], "O96": [12.62, 5.98, 11.01], "O97": [12.51, -1.95, 6.03], "O98": [9.59, 9.13, 5.15], "O99": [1.11, 3.88, 2.87], "O100": [6.24, 9.04, 6.2], "O101": [10.73, 3.74, 7.1], "O102": [12.7, 9.93, 2.89], "O103": [10.87, 6.38, 4.28], "O104": [3.54, 0.73, 5.07], "Nb105": [4.99, 11.0, 5.89]}}, "gap_in_hse06_ev": 4.82, "gap_in_r2scan_ev": 3.8, "levels": [{"charges": "+2/+1", "above_valence_edge_in_hse06_ev": 3.69, "below_conduction_edge_in_hse06_ev": 1.14, "above_valence_edge_in_r2scan_ev": 3.05}, {"charges": "+1/0", "above_valence_edge_in_hse06_ev": 4.21, "below_conduction_edge_in_hse06_ev": 0.61, "above_valence_edge_in_r2scan_ev": 3.47}, {"charges": "0/−1", "above_valence_edge_in_hse06_ev": 4.26, "below_conduction_edge_in_hse06_ev": 0.57, "above_valence_edge_in_r2scan_ev": 3.52}], "vertical_levels": [{"from_charge": "+2", "to_charge": "+1", "above_valence_edge_in_hse06_ev": 4.84, "below_conduction_edge_in_hse06_ev": -0.01, "notes_on_hse06": ["Here it lies within the conduction band."]}, {"from_charge": "+1", "to_charge": "+2", "above_valence_edge_in_hse06_ev": 2.48, "below_conduction_edge_in_hse06_ev": 2.35}, {"from_charge": "0", "to_charge": "+1", "above_valence_edge_in_hse06_ev": 3.1, "below_conduction_edge_in_hse06_ev": 1.73}, {"from_charge": "−1", "to_charge": "0", "above_valence_edge_in_hse06_ev": 3.02, "below_conduction_edge_in_hse06_ev": 1.81}], "u_by_charge_in_hse06_ev": {"+1": 0.53, "0": 0.04}, "states_in_hse06": [{"charge": "+2", "unpaired_electrons": 0, "lowest_of_the_charges_tried_at_fermi_levels": "below 3.69 eV", "formation_energy_in_r2scan_ev": -3.35, "correction_included_in_hse06_ev": 0.15, "bonds_of_the_added_Nb": "O at 1.93, O at 1.98, O at 2.02, O at 2.05, O at 2.05, O at 2.05 Å", "unpaired_electrons_tried_in_either_method": [0], "starts": {"HSE06": 1, "r²SCAN": 9}, "largest_force_ev_per_angstrom": 0.005, "relaxed_positions_of_atoms_that_moved_over_0.15_angstrom": {"La3": [0.85, 1.48, 1.09], "La8": [2.26, 6.64, 10.79], "La9": [1.79, 8.12, 2.3], "La13": [7.81, 1.13, 5.47], "La19": [6.91, 5.0, 1.88], "La23": [9.49, 2.11, 2.35], "La25": [4.72, 1.53, 3.34], "La29": [1.98, 11.15, 3.87], "La30": [7.26, 10.75, 2.24], "La36": [3.23, 4.69, 1.23], "O44": [8.82, 0.19, 3.57], "O47": [9.75, -0.02, 6.43], "O48": [3.92, 12.42, 10.54], "O49": [4.16, 10.7, 7.68], "O52": [6.92, 2.65, 3.77], "O53": [9.26, 6.23, 1.59], "O58": [6.51, 11.87, 6.94], "O59": [11.64, 1.09, 3.57], "O62": [2.74, 0.7, 2.33], "O63": [1.61, 7.29, 4.51], "O64": [9.13, 3.39, 13.17], "O67": [0.9, 0.81, 5.51], "O68": [2.69, 3.15, 12.51], "O74": [2.27, 4.55, 9.04], "O77": [0.08, 12.0, -0.93], "O82": [4.27, 3.91, 3.44], "O84": [11.23, 2.81, 0.98], "O89": [1.0, 6.57, 0.79], "O90": [3.68, 9.66, 4.99], "O91": [10.29, 3.63, 3.97], "O93": [6.09, -0.41, 4.5], "O96": [12.42, 6.04, 10.97], "O99": [1.01, 4.05, 2.99], "O100": [6.09, 9.26, 6.11], "O102": [12.74, 10.08, 2.9], "O104": [3.79, 0.42, 5.42]}}, {"charge": "+1", "unpaired_electrons": 1, "carriers": "on or beside the defect", "lowest_of_the_charges_tried_at_fermi_levels": "above 3.69 eV and below 4.21 eV", "formation_energy_in_r2scan_ev": -0.29, "correction_included_in_hse06_ev": 0.0, "bonds_of_the_added_Nb": "O at 1.99, O at 2.05, O at 2.07, O at 2.08, O at 2.17, O at 2.23 Å", "atoms_with_most_spin": [{"atom": "Nb105", "spin": 0.69}], "unpaired_electrons_tried_in_either_method": [1], "starts": {"HSE06": 1, "r²SCAN": 13}, "largest_force_ev_per_angstrom": 0.03, "relaxed_positions_of_atoms_that_moved_over_0.15_angstrom": {"La3": [0.85, 1.57, 1.13], "La5": [2.62, 1.81, 6.86], "La8": [2.24, 6.63, 10.74], "La9": [1.87, 8.13, 2.33], "La10": [5.64, 7.79, 12.58], "La12": [2.24, 8.5, 6.56], "La13": [7.85, 1.12, 5.52], "La33": [5.28, 8.71, 8.72], "La38": [10.31, 4.97, 11.68], "O42": [13.84, 1.09, 9.85], "O44": [8.9, 0.27, 3.57], "O47": [9.75, -0.06, 6.42], "O48": [3.95, 12.44, 10.52], "O49": [4.04, 10.62, 7.62], "O50": [10.3, 9.51, 8.35], "O52": [7.0, 2.68, 3.74], "O57": [13.71, 3.73, 6.97], "O58": [6.65, 11.82, 6.98], "O61": [4.4, 9.32, 13.81], "O63": [1.64, 7.22, 4.52], "O68": [2.55, 3.25, 12.44], "O71": [4.41, 6.24, 5.7], "O74": [2.28, 4.58, 9.05], "O75": [9.84, 7.15, 10.68], "O78": [4.78, 3.2, 9.32], "O84": [11.11, 2.87, 1.1], "O89": [1.1, 6.51, 0.84], "O90": [3.58, 9.67, 4.9], "O92": [3.67, 9.48, -1.58], "O93": [6.11, -0.36, 4.49], "O95": [3.25, 7.43, 8.44], "O96": [12.4, 6.05, 10.95], "O100": [6.07, 9.19, 6.2], "O104": [3.68, 0.51, 5.23]}}, {"charge": "0", "unpaired_electrons": 2, "carriers": "on or beside the defect", "lowest_of_the_charges_tried_at_fermi_levels": "above 4.21 eV and below 4.26 eV", "formation_energy_in_r2scan_ev": 3.18, "bonds_of_the_added_Nb": "O at 2.13, O at 2.13, O at 2.13, O at 2.14, O at 2.20, O at 2.25 Å", "atoms_with_most_spin": [{"atom": "Nb105", "spin": 1.25}, {"atom": "O58", "spin": 0.11, "from_the_added_atom_angstrom": 2.2, "bonds": "Nb at 2.20, La at 2.41, La at 2.42, La at 2.48 Å"}], "other_minima": [{"uncorrected_energy_over_this_in_hse06_ev": -0.17, "unpaired_electrons": 2, "carriers": "some trapped elsewhere in the film"}, {"uncorrected_energy_over_this_in_hse06_ev": 0.1, "unpaired_electrons": 0}, {"uncorrected_energy_over_this_in_hse06_ev": 0.21, "unpaired_electrons": 0}, {"uncorrected_energy_over_this_in_hse06_ev": 0.27, "unpaired_electrons": 0}], "unpaired_electrons_tried_in_either_method": [0, 2], "starts": {"HSE06": 5, "r²SCAN": 20}, "largest_force_ev_per_angstrom": 0.034, "relaxed_positions_of_atoms_that_moved_over_0.15_angstrom": {"La3": [0.88, 1.56, 1.13], "La5": [2.62, 1.84, 6.86], "La7": [5.19, 8.03, 4.27], "La8": [2.25, 6.64, 10.73], "La9": [1.87, 8.13, 2.34], "La10": [5.63, 7.78, 12.6], "La12": [2.24, 8.59, 6.57], "La13": [7.8, 1.08, 5.51], "La33": [5.27, 8.72, 8.73], "O42": [13.86, 1.13, 9.87], "O47": [9.75, -0.09, 6.42], "O48": [3.95, 12.47, 10.55], "O49": [3.95, 10.55, 7.73], "O50": [10.28, 9.54, 8.39], "O52": [7.01, 2.66, 3.73], "O53": [9.57, 6.33, 1.5], "O54": [0.93, 9.96, 8.0], "O57": [13.71, 3.77, 6.95], "O58": [6.73, 11.74, 7.07], "O61": [4.41, 9.32, 13.83], "O63": [1.65, 7.23, 4.54], "O68": [2.52, 3.27, 12.44], "O71": [4.49, 6.27, 5.67], "O74": [2.28, 4.58, 9.03], "O75": [9.84, 7.14, 10.69], "O78": [4.79, 3.22, 9.31], "O80": [8.82, 0.84, 0.37], "O83": [7.36, 5.82, 4.14], "O84": [11.1, 2.9, 1.08], "O89": [1.11, 6.52, 0.82], "O90": [3.53, 9.69, 4.86], "O92": [3.66, 9.47, -1.56], "O93": [6.17, -0.39, 4.4], "O95": [3.25, 7.43, 8.43], "O96": [12.41, 6.05, 10.95], "O100": [6.06, 9.23, 6.21], "O104": [3.64, 0.51, 5.22]}}, {"charge": "−1", "unpaired_electrons": 1, "carriers": "on or beside the defect", "lowest_of_the_charges_tried_at_fermi_levels": "above 4.26 eV", "formation_energy_in_r2scan_ev": 6.7, "correction_included_in_hse06_ev": 0.09, "bonds_of_the_added_Nb": "O at 1.99, O at 2.00, O at 2.03, O at 2.05 Å", "atoms_with_most_spin": [{"atom": "Nb105", "spin": 0.56}], "other_minima": [{"uncorrected_energy_over_this_in_hse06_ev": 0.07, "unpaired_electrons": 3}], "unpaired_electrons_tried_in_either_method": [1, 3], "starts": {"HSE06": 3, "r²SCAN": 18}, "largest_force_ev_per_angstrom": 0.016, "relaxed_positions_of_atoms_that_moved_over_0.15_angstrom": {"La1": [11.85, 4.89, 2.68], "La3": [1.01, 1.55, 1.19], "La5": [2.74, 1.76, 6.91], "La7": [5.14, 7.92, 4.19], "La8": [2.2, 6.58, 10.77], "La9": [1.85, 8.11, 2.41], "La10": [5.52, 7.83, 12.46], "La12": [2.18, 8.23, 6.4], "La13": [7.98, 1.14, 5.65], "La14": [11.74, 1.36, 11.53], "La19": [6.73, 5.26, 1.79], "La21": [12.02, 2.36, 5.63], "La22": [7.69, 1.78, 12.36], "La23": [9.26, 2.29, 2.4], "La24": [8.95, 10.84, 10.24], "La25": [4.82, 1.56, 3.34], "La26": [5.99, 0.93, 9.16], "La29": [1.94, 11.23, 3.83], "La32": [4.25, 11.32, -0.05], "La33": [5.27, 8.72, 8.62], "La34": [8.23, 8.35, 0.23], "La37": [2.96, 2.63, 10.33], "La38": [10.26, 5.05, 11.63], "La39": [9.35, 2.56, 8.78], "La41": [2.53, 4.84, 4.66], "O42": [13.98, 1.12, 9.88], "O45": [5.86, 0.56, 1.59], "O47": [10.34, 0.48, 6.25], "O48": [4.05, 12.47, 10.61], "O49": [4.33, 11.03, 7.72], "O50": [10.33, 9.57, 8.34], "O51": [6.84, 8.62, 2.8], "O52": [7.08, 2.66, 3.87], "O53": [8.95, 6.45, 1.47], "O55": [4.42, 5.82, 11.48], "O56": [6.91, -0.07, 11.02], "O57": [13.64, 3.56, 7.05], "O58": [8.07, 12.16, 7.99], "O59": [12.4, 0.72, 3.95], "O61": [4.24, 9.31, 13.63], "O62": [2.96, 0.67, 2.17], "O63": [1.32, 6.89, 4.47], "O64": [9.04, 3.57, 13.25], "O67": [1.08, 0.7, 5.78], "O68": [2.68, 3.22, 12.47], "O70": [4.12, 6.81, 2.19], "O71": [4.06, 6.44, 5.77], "O74": [2.28, 4.58, 9.09], "O75": [9.86, 7.2, 10.66], "O76": [10.54, 0.53, 9.73], "O77": [0.18, 12.03, -0.81], "O78": [4.87, 3.21, 9.24], "O79": [6.13, 6.38, 8.82], "O80": [8.91, 0.92, 0.35], "O81": [6.53, 6.53, -0.15], "O84": [11.23, 2.9, 1.29], "O85": [7.47, 2.47, 10.17], "O87": [5.28, 3.84, 0.39], "O88": [6.39, 9.72, 0.11], "O89": [1.15, 6.39, 0.88], "O90": [3.13, 9.16, 4.39], "O91": [10.41, 3.42, 4.13], "O92": [3.61, 9.61, -1.75], "O93": [6.22, -0.3, 4.48], "O94": [11.2, 3.32, 10.31], "O95": [3.23, 7.44, 8.46], "O96": [12.37, 6.06, 10.97], "O99": [1.12, 3.75, 2.98], "O100": [6.04, 9.35, 6.26], "O102": [12.59, 9.78, 2.91], "O104": [3.75, 0.42, 5.2], "Nb105": [5.15, 11.14, 5.91]}}]}